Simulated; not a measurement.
{"formula": "ScMnPt2", "space_group": "P4/mmm", "property": "magnetic moments under pressure", "method": {"name": "r²SCAN, from cells of slightly less and more volume with the shape and atoms relaxed, at 0 K", "program": "dft", "known_error": "In our tests of r²SCAN on three strongly magnetic metals, the net moment's fall with pressure was within 12% of the measured one in two of them, but three times too small in YFe₂, and in 29 crystals whose d ln m/d ln V was 1 or more, another meta-GGA found no magnetic order in half, and typically differed by a factor of two in the rest."}, "notes": ["The values leave out spin–orbit coupling.", "The remaining notes are on the crystal's structure and ground state.", "r²SCAN can give a metal moments that are too large, or that the real one lacks, and can choose the wrong order."], "values": {"log_moment_slope_with_log_volume": 0.43, "hydrostatic_bulk_modulus_GPa": 163}, "structure": {"cell": {"a": 4.167, "c": 3.67}, "sites": [["Sc", "1a", 0, 0, 0], ["Mn", "1c", 0.5, 0.5, 0], ["Pt", "2e", 0, 0.5, 0.5]], "relaxed_in": "r²SCAN", "starting_structure": "a calculated one from the Open Quantum Materials Database"}, "ground_state": {"method": "r²SCAN", "program": "dft", "energy_above_hull_meV_per_atom": 0, "magnetic_order": "antiferromagnetic"}, "notes_on_the_results": {"notes": ["With 2% less and more volume (steps of 0.02 in ln V), and the shape and atoms relaxed, in the same magnetic order, the pressure changes by +3.41 and −3.10 GPa, which is a bulk modulus of 163 GPa. Each 1% of volume changes a by 0.40% and c by 0.20%.", "The integral of the spin density's size, which is 1.14 μB per atom, changes by −0.87% when squeezed and by +0.84% when stretched, so d ln m/d ln V is 0.43."]}, "run_times": {"this_property": ["r²SCAN relaxation in a fixed cell, 5 runs (8 atoms, 648 k-points, spin-polarised, 1 step): 10 to 15 s each on 16 vCPUs (AMD EPYC), summing to 62 s."]}}